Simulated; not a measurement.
{"formula": "AgCrO2", "space_group": "R-3m", "property": "refractive index and optical absorption", "method": {"name": "r²SCAN+U by independent particles, moved to HSE06's gap, without excitons, local fields, phonons or spin–orbit coupling", "program": "dft", "known_error": "We have no test on magnets, and in our tests on 54 other crystals with direct gaps over 1.2 eV, it missed the refractive index measured below the gap by 3% on average."}, "notes": ["Those differ slightly, which adds to the error of any difference between the runs, and can by itself fail a check.", "In a magnet one shift for all transitions is crude, and those within an ion's own shell, which colour many such crystals, are missing.", "The onsets share the error of HSE06's gap. In our tests on 44 magnetic insulators of 3d metals, HSE06 missed the measured gap, mostly an edge of absorption, by 0.7 eV on average, and was usually too wide.", "The remaining notes are on the crystal's structure and ground state.", "In our tests on oxides, the gap in r²SCAN with a U missed measured ones by 0.5 eV on average, and was about as often too wide as too narrow.", "r²SCAN+U can choose the wrong magnetic order, or give one to a crystal that really has none."], "values": {"refractive_index_at_long_wavelengths": 2.41, "electronic_permittivity": 5.82, "refractive_index_at_589_nm": 2.54, "refractive_index_at_589_nm_by_polarisation": {"across c": 2.57, "along c": 2.48}, "birefringence_at_long_wavelengths": 0.084, "birefringence_at_589_nm": 0.09, "abbe_number": 15, "onset_of_direct_absorption_at_1_per_μm_eV": 3.76, "onset_above_band_gap_eV": 0.63, "onset_of_direct_absorption_at_10_per_μm_eV": 3.85, "direct_absorption_at_589_nm_per_μm": 0, "efficiency_of_an_ideal_solar_cell_0.5_μm_thick_by_direct_absorption_percent": 0.3}, "structure": {"cell": {"a": 2.996, "c": 18.547}, "sites": [["Ag", "3a", 0, 0, 0], ["Cr", "3b", 0, 0, 0.5], ["O", "6c", 0, 0, 0.1131]], "relaxed_in": "r²SCAN+U (U = 1 eV on Cr)", "starting_structure": "a calculated one from the Materials Project"}, "ground_state": {"method": "r²SCAN+U", "program": "dft", "energy_above_hull_meV_per_atom": 0, "magnetic_order": "antiferromagnetic"}, "notes_on_the_results": {"notes": ["Every transition is moved up by 1.25 eV, which makes the least direct gap 3.76 eV, as in HSE06. The band gap in HSE06 is 3.13 eV, and without phonons nothing is absorbed between the two.", "The transition across r²SCAN+U's least direct gap is weak: its Kane energy 2|p|²/m is 0.37 eV, as a mean over polarisations (0.12 across c and 0.88 along c). The first transition at that point whose mean Kane energy is 1 eV or more lies 1.35 eV higher. But absorption is strong just above that gap, so the transition across the least direct gap doesn't describe the edge.", "The polarisations' onsets lie close together: their spread, from where one reaches 1 per μm to where all do, is 0.01 eV.", "Up to 11 eV, the mean ε₂, smoothed by 0.1 eV, has 5 peaks, of which the lowest in energy and the most prominent are 7.0 at 4.4 eV, 7.7 at 4.9 eV, 8.2 at 5.9 eV and 5.4 at 8.8 eV.", "The mean indices, the absorption, its onsets and the efficiency are from n and k averaged over the three principal polarisations, whose permittivities are the eigenvalues of the complex tensor. The electronic permittivity is the mean of those eigenvalues in the static limit, and so needn't be the mean index squared.", "Sunlight (AM1.5G) offers 1.2 mA/cm² above the band gap of 3.13 eV, of which a film 500 nm thick on a mirror, with no reflection at its front, absorbs 0.1 by direct transitions. With only the radiative loss of a perfect absorber with that gap, a film's efficiency would be 0.3%. With so indirect a gap a real film also absorbs with a phonon's help, as silicon does, and could be far more efficient.", "The remaining notes are on the crystal's structure and ground state.", "The crystal's relaxation began in space group R3m with 4 atoms in the primitive cell, and ended within 0.03 Å of the higher symmetry of space group R-3m."]}, "run_times": {"this_property": ["HSE06 single point with band energies, 2 runs (8 atoms, 98 k-points, spin-polarised): 29 s (bands at 11 k-points) and 36 s (bands at 1 k-point) on 16 vCPUs (Intel Xeon).", "PBEsol+U single point (8 atoms, 25 k-points, spin-polarised): 4 s on 4 vCPUs (Intel Xeon).", "PBEsol+U single point (8 atoms, 25 k-points, spin-polarised): 5 s on 16 vCPUs (Intel Xeon).", "HSE06 single point with band energies, 2 runs (8 atoms, 98 k-points, bands at 11 k-points, spin-polarised): 2.4 to 3.0 min each on 16 vCPUs (Intel Xeon).", "PBEsol+U search for the lowest filling of the orbitals (8 atoms, 25 k-points, spin-polarised, light settings): 4 s on 4 vCPUs (Intel Xeon).", "r²SCAN+U single point with independent-particle optics, 2 runs (8 atoms, 441 k-points, spin-polarised): 49 s (1 k-point for the optics, 23 empty bands) and 35 min (33 empty bands, k·p interpolation between the k-points) on 4 vCPUs (Intel Xeon).", "Together these used 4.1 vCPU-hours."]}}